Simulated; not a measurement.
{"formula": "MgZn2Ga5", "space_group": "Immm", "property": "relaxed structure and formation energy", "method": {"name": "r²SCAN", "program": "dft", "known_error": "On alloys and other crystals with few anions or none in our tests, it missed measured formation enthalpies by 0.05 eV per atom and volumes by 1.5% on average. Its competing phases and elements may have used any of our builds. Put on one zero, their energies agreed within 0.13 meV per atom in nine of ten, but about one magnetic run in fifty ended in another state."}, "notes": ["The hull is built from a list of measured and predicted phases of these elements, in the same method. Most of those were relaxed by a learned potential and then loosely by DFT, which in a few left the potential's cell as it was.", "The states at the Fermi level are averaged over about 0.1 eV.", "A label such as Ga1 counts that element's sites, in the structure's order.", "The formation energy is relative to hcp Mg, hcp Zn and α-Ga.", "Our list of phases has no other structure of this formula, so none was compared."], "structure": {"cell": {"a": 3.858, "b": 7.498, "c": 9.881}, "sites": [["Mg", "2a", 0, 0, 0], ["Zn", "4j", 0.5, 0, 0.2321], ["Ga", "2d", 0.5, 0, 0.5], ["Ga", "8l", 0, 0.1943, 0.3639]], "relaxed_in": "r²SCAN", "before_relaxation": {"source": "a calculated one from the Alexandria database", "space_group": "Immm", "cell": {"a": 3.992, "b": 7.582, "c": 9.991}, "sites": [["Mg", "2a", 0, 0, 0], ["Zn", "4j", 0.5, 0, 0.2315], ["Ga", "2d", 0.5, 0, 0.5], ["Ga", "8l", 0, 0.1922, 0.3629]]}}, "values": {"formation_energy_eV_per_atom": 0.055, "energy_above_hull_meV_per_atom": 118, "cohesive_energy_eV_per_atom": 2.3, "band_gap_eV": 0.0, "states_at_fermi_level_per_eV_per_atom": 0.29, "unenhanced_sommerfeld_coefficient_mJ_per_K2_per_mol_of_atoms": 0.69, "density_g_per_cm3": 5.85, "volume_Å3_per_atom": 17.86, "magnetic_order": "none", "dimensions_of_bonding": 3, "is_polar": false, "nearest_neighbours_Å": {"Zn–Ga": 2.48, "Mg–Zn": 3.0}, "neighbours": {"Mg": "4 Zn at 3.00 Å and 8 Ga at 3.28 Å", "Zn": "7 Ga (2 at 2.48, 1 at 2.65 and 4 at 2.75 Å) and 2 Mg at 3.00 Å", "Ga1": "2 Zn at 2.65 Å and 8 Ga at 2.77 Å", "Ga2": "3 Zn (1 at 2.48 and 2 at 2.75 Å), 6 Ga at 2.69 to 3.08 Å and 2 Mg at 3.28 Å"}, "shortest_distances_of_other_pairs_Å": {"Mg–Mg": 3.86, "Zn–Zn": 3.86}, "lowest_mixture_of_other_formulas": [{"formula": "Ga", "share_of_atoms": 0.426}, {"formula": "Mg2Zn11", "space_group": "Pm-3", "share_of_atoms": 0.295, "formation_energy_eV_per_atom": -0.084, "structure_is_from": "the Materials Project"}, {"formula": "Mg2Ga5", "space_group": "I4/mmm", "share_of_atoms": 0.278, "formation_energy_eV_per_atom": -0.137, "structure_is_from": "the Materials Project"}], "energy_above_that_mixture_meV_per_atom": 118}, "notes_on_the_results": {"notes": ["DFT reaches this structure both by itself and after a learned potential has taken the relaxation's first steps. No distortion of lower symmetry was looked for, except any that an order of spins or orbitals brings, so the crystal may be unstable against one.", "No moments survive from a start with parallel spins."]}, "run_times": {"relaxation_and_ground_state": ["The learned potential PET-MAD, first guess at the structure, which DFT may not use (8 atoms): 12 s on 4 vCPUs (AMD EPYC).", "r²SCAN single point, 5 runs (8 atoms): from 6 s (72 k-points, spin-polarised) to 16 s (640 k-points) on 4 vCPUs (AMD EPYC), summing to 49 s.", "r²SCAN relaxation, 2 runs (8 atoms): 13 s (288 k-points, 9 steps) and 14 s (640 k-points, 5 steps) on 16 vCPUs (AMD EPYC).", "r²SCAN relaxation (8 atoms, 135 k-points, 7 steps): 17 s on 4 vCPUs (AMD EPYC).", "r²SCAN single point with band energies (8 atoms, 320 k-points, bands at 286 k-points): 12 s on 16 vCPUs (AMD EPYC).", "Together these used 16 vCPU-minutes."]}}